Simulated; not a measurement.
{"formula": "Cu2ZnTe3", "space_group": "Cc", "property": "relaxed structure and formation energy", "method": {"name": "r²SCAN+rVV10", "program": "dft"}, "notes": ["A learned potential took the relaxation's first steps, and DFT finished it. No distortion of lower symmetry was looked for, except any that an order of spins or orbitals brings, so the crystal may be unstable against one.", "The values with spin–orbit coupling rest on a further run, with no atom moved. All the others leave it out.", "The hull is built from a list of measured and predicted phases of these elements, in the same method. Most of those were relaxed by a learned potential and then loosely by DFT, which in a few left the potential's cell as it was.", "In our tests the cohesive energies of 22 transition metals missed by 0.4 eV per atom on average, and a compound carries its elements' errors in proportion.", "The states at the Fermi level are averaged over about 0.1 eV.", "A label such as Cu1 counts that element's sites, in the structure's order.", "The formation energy is relative to fcc Cu, hcp Zn and trigonal Te.", "Our list of phases has no other structure of this formula, so none was compared."], "values": {"formation_energy_eV_per_atom": -0.175, "energy_above_hull_meV_per_atom": 49, "cohesive_energy_eV_per_atom": 3.08, "band_gap_eV": 0.0, "states_at_fermi_level_per_eV_per_atom": 0.62, "unenhanced_sommerfeld_coefficient_mJ_per_K2_per_mol_of_atoms": 1.47, "density_g_per_cm3": 6.22, "volume_Å3_per_atom": 25.61, "magnetic_order": "none", "formation_energy_with_spin_orbit_eV_per_atom": -0.174, "band_gap_with_spin_orbit_eV": 0.0, "states_at_fermi_level_with_spin_orbit_per_eV_per_atom": 0.61, "dimensions_of_bonding": 3, "is_polar": true, "nearest_neighbours_Å": {"Cu–Te": 2.52, "Zn–Te": 2.61}, "neighbours": {"Cu1": "4 Te (3 at 2.52 and 1 at 2.53 Å) [CuTe₄ tetrahedron]", "Cu2": "4 Te (2 at 2.52 and 2 at 2.53 Å) [CuTe₄ tetrahedron]", "Zn": "4 Te (3 at 2.61 and 1 at 2.62 Å) [ZnTe₄ tetrahedron]", "Te1": "2 Cu at 2.53 Å and 2 Zn at 2.61 Å", "Te2": "3 Cu at 2.52 Å and 1 Zn at 2.62 Å", "Te3": "3 Cu (2 at 2.52 and 1 at 2.53 Å) and 1 Zn at 2.61 Å"}, "lowest_mixture_of_other_formulas": [{"formula": "CuTe", "space_group": "Pmmn", "share_of_atoms": 0.667, "formation_energy_eV_per_atom": -0.069, "structure_is_from": "the Materials Project"}, {"formula": "ZnTe", "space_group": "F-43m", "share_of_atoms": 0.333, "formation_energy_eV_per_atom": -0.534, "structure_is_from": "the Materials Project"}], "energy_above_that_mixture_meV_per_atom": 49}, "structure": {"cell": {"a": 7.248, "b": 12.438, "c": 7.241, "beta": 109.67}, "sites": [["Cu", "4a", 0, 0.0825, 0], ["Cu", "4a", 0.0031, 0.2482, 0.5005], ["Zn", "4a", 0.0024, 0.4147, 0.0027], ["Te", "4a", 0.3706, 0.088, 0.1203], ["Te", "4a", 0.3724, 0.2561, 0.631], ["Te", "4a", 0.3853, 0.4172, 0.1309]], "relaxed_in": "r²SCAN+rVV10", "before_relaxation": {"source": "a calculated one from the Alexandria database", "space_group": "Cc", "cell": {"a": 7.331, "b": 12.682, "c": 7.339, "beta": 109.44}, "sites": [["Cu", "4a", 0, 0.0824, 0], ["Cu", "4a", 0.0034, 0.2481, 0.5005], ["Zn", "4a", 0.0029, 0.4144, 0.0029], ["Te", "4a", 0.3714, 0.0882, 0.1193], ["Te", "4a", 0.3735, 0.2566, 0.6307], ["Te", "4a", 0.3877, 0.417, 0.1309]]}}, "notes_on_the_results": {"notes": ["Through its 4 Te, each Cu shares corners with 7 Cu (Cu–Te–Cu 109 to 113°) and 5 Zn. Through its 4 Te, Zn shares corners with 10 Cu and 2 Zn (Zn–Te–Zn 107°).", "No lower state came from starting with parallel or opposed spins."], "on_the_method": {"known_error": "On compounds with a large volume per atom in our tests, it missed measured formation enthalpies by 0.06 eV per atom and volumes by 1.7% on average. Its competing phases and elements may have used any of our builds. Put on one zero, their energies agreed within 0.13 meV per atom in nine of ten, but about one magnetic run in fifty ended in another state."}}, "run_times": {"relaxation_and_ground_state": ["The learned potential PET-MAD, first guess at the structure, which DFT may not use (12 atoms): 11 s on 4 vCPUs (AMD EPYC).", "r²SCAN+rVV10 single point, 2 runs (12 atoms): 38 s (96 k-points, light settings) and 44 s (36 k-points, spin-polarised) on 4 vCPUs (Intel Xeon).", "r²SCAN+rVV10 single point, 9 runs: from 16 s to 58 s (both of those: 12 atoms, 96 k-points, spin-polarised, light settings) on 16 vCPUs (Intel Xeon), summing to 4.5 min.", "r²SCAN+rVV10 relaxation (12 atoms, 5×5×5 k-mesh, 5 steps): 22 s on 16 vCPUs (Intel Xeon).", "r²SCAN+rVV10 single point with band energies (12 atoms, 160 k-points, bands at 241 k-points): 44 s on 16 vCPUs (Intel Xeon).", "r²SCAN+rVV10 single point with density of states (12 atoms, 4×4×4 k-mesh, 8×8×8 k-mesh for the density of states): 61 s on 16 vCPUs (Intel Xeon).", "r²SCAN+rVV10+SOC single point with density of states (12 atoms, 4×4×4 k-mesh, 8×8×8 k-mesh for the density of states): 1.9 min on 16 vCPUs (Intel Xeon).", "Together these used 2.4 vCPU-hours."]}}